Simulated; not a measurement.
{"formula": "Rb2KYF6", "space_group": "P2_1/c", "property": "electronic permittivity and Born charges", "method": {"name": "HSE06 perturbation theory, with the ions held, on the structure from r²SCAN", "program": "dft", "known_error": "In our tests of HSE06 on 19 crystals without moments, the electronic permittivity was typically 2% from the measured one, and at worst 35% too low."}, "notes": ["The indices and the reflectance, at normal incidence, hold well below the gap and above the vibrations, and the polarisability is by Clausius and Mossotti's relation. A single permittivity is a mean over directions, and the single index and the reflectance follow from the mean electronic permittivity. The principal indices are listed lowest first, and the birefringence is their spread.", "Tensors have x along a and y in the plane of a and b, and a Born tensor is that of the atom at its site's listed position, with a row for each direction of the field. An element's sites are numbered in the structure's order.", "The structure's stability wasn't tested in HSE06.", "The remaining notes are on the crystal's structure and ground state.", "The gap of a halide in r²SCAN is typically 25 to 35% too narrow, by our tests."], "structure": {"cell": {"a": 6.472, "b": 6.643, "c": 11.202, "beta": 124.93}, "sites": [["Rb", "4e", 0.2349, 0.0454, 0.7482], ["K", "2a", 0, 0, 0], ["Y", "2d", 0.5, 0, 0.5], ["F", "4e", 0.1891, 0.1864, 0.4582], ["F", "4e", 0.2633, 0.7349, 0.4456], ["F", "4e", 0.3643, 0.0376, 0.2735]], "relaxed_in": "r²SCAN", "starting_structure": "a calculated one from the Materials Project"}, "values": {"electronic_permittivity": 1.95, "refractive_index": 1.4, "principal_refractive_indices": [1.393, 1.395, 1.397], "birefringence": 0.004, "reflectance_below_the_gap": 0.027, "electronic_polarisability_Å3_per_formula_unit": 11.3, "electronic_permittivity_tensor": [[1.95, 0, 0], [0, 1.95, 0], [0, 0, 1.94]], "born_charges_e": [{"site": "Rb", "mean": 1.2, "tensor": [[1.22, 0.04, 0.02], [0.04, 1.21, 0], [-0.01, 0.02, 1.17]]}, {"site": "K", "mean": 1.2, "tensor": [[1.19, 0.03, -0.04], [0, 1.21, 0.03], [0.02, 0.04, 1.2]]}, {"site": "Y", "mean": 3.37, "tensor": [[3.38, 0.02, 0.05], [0.04, 3.34, -0.09], [0.06, -0.07, 3.38]]}, {"site": "F1", "mean": -1.16, "tensor": [[-1.37, 0.31, -0.08], [0.31, -1.16, 0.05], [-0.09, 0.06, -0.95]]}, {"site": "F2", "mean": -1.16, "tensor": [[-1.13, -0.3, -0.11], [-0.3, -1.4, -0.15], [-0.11, -0.15, -0.96]]}, {"site": "F3", "mean": -1.16, "tensor": [[-1.01, 0.04, 0.17], [0.04, -0.92, 0.09], [0.17, 0.09, -1.56]]}]}, "ground_state": {"method": "r²SCAN", "program": "dft", "energy_above_hull_meV_per_atom": 5, "magnetic_order": "none"}, "run_times": {"this_property": ["HSE06 single point (20 atoms, 8 k-points): 12 s on 16 vCPUs (AMD EPYC).", "HSE06 DFPT permittivity and Born charges with their ground state (20 atoms, 8 k-points, further k-points of its own for the field's response): 71 s on 16 vCPUs (AMD EPYC).", "Together these used 22 vCPU-minutes."]}}